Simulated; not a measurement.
{"film": "amorphous LaAlO₃", "guest": "Bi", "charge": "+3", "method": "Plane-wave PAW DFT in our DFT code, at Γ, in fixed periodic cells with one added atom of the guest. Many starts were proposed by a learned potential, and r²SCAN found every structure here, with a cutoff of 330 eV, coarse grids and a held total spin. Energies are single points at those structures, with a free spin and the program's search for lower electronic states, in r²SCAN, r²SCAN+rVV10 and PBEsol at 570 eV, and in HSE06 and DD-PBE0 at 510 eV. (The cutoffs are smooth, and the program's warnings quote their upper ends, 10% higher.) Another method may prefer another site, spin or path than r²SCAN's. DD-PBE0 is PBE0 with 1/ε∞ of exact exchange, here 0.29. A full shell with a wide gap was tested for a magnetic state only in r²SCAN. There is no spin–orbit coupling, and no thermal or zero-point term. A cell's highest filled and lowest empty Kohn–Sham levels are given where they lie at the guest, shifted for its images, which can put them outside the gap.", "cells": "The film is modelled by 6 periodic cells, with no surface, which were chosen from 8 for a low energy and a wide gap. First the learned potential PET-MAD-S 1.6 quenched them from the melt at a median rate of about 60 K/ps, with springs to keep hot anions from pairing. r²SCAN, in an earlier build of our DFT code, then aged each by keeping whichever of over 100 local disturbances lowered it, and r²SCAN+rVV10 relaxed it to zero stress. This record uses 2 of them.", "check_against_measurements": "This film and charge haven't been checked. In the method's main check, which it missed, singly charged ions' barriers in SiO₂ and As₂Se₃ were about a quarter too low. Six looser comparisons were from 56% too low to 31% too high, and four disputed or doubtful measurements were missed by factors of 2 to 9.", "known_errors": "Cells' barriers scatter by a median 21% of their mean. A missed chain leaves a barrier too high, and a missed site too low. Searched twice as hard from another seed, 11 barriers under 2.8 eV moved by a mean of 7% (37% at worst). Higher ones are usually too high: 11 moved by a mean of 12% (39% at worst), mostly downwards. The RPA, at r²SCAN's structures, differed from 113 full shells' barriers by a mean of 4%, and VASP's r²SCAN from 14 barriers by 1%. In cells four times as large, 9 barriers at charge +1 moved by a mean of 1.4%, and 3 other saddles weren't found again. Real films have rarer and deeper traps, and other defects, than a few small cells do.", "film_alone": {"atoms_in_a_cell": {"Al": 21, "La": 21, "O": 63}, "density_g_per_cm3": 4.99, "r²SCAN_permittivity_at_Γ_as_a_median_of_three_cells": {"static": 16.14, "optical": 3.48}, "gap_at_Γ_eV": {"r²SCAN": 4.15, "r²SCAN+rVV10": 4.06, "PBEsol": 3.61, "HSE06": 5.2, "DD-PBE0": 6.3}}, "definitions": "A cell's barrier is the highest top on the lowest chain of hops found that takes the guest from its lowest site to a site at least 10 Å away, and counts from the lowest site. The search, in r²SCAN, pulled the guest from the low sites in many directions, ran elastic bands between some of them, converged the saddles that mattered, and relaxed to both sides of each. The other methods were run only at the first site and r²SCAN's one or two highest tops, so they can miss their own highest. It's that atom's own barrier, with no field and no other defect. The charge is the whole cell's, and the barrier has no correction for its images. The film's strain energy is that of its atoms as they stand, with the guest taken away, over the untouched film. Its lasting change compares the last site with the first, each emptied and relaxed. Two of the film's atoms count as bonded up to 0.33 Å over their covalent radii's sum, unless both are Si, Ge, B or P and they share two or more N, O or C neighbours. A bond is listed as broken or made only if their distance also changes by over 0.5 Å, and a metal's contacts with metals, Si or Ge aren't listed.", "this_charge's_mean_energy_over_the_stablest_at_mid-gap_eV": {"r²SCAN": 0.0, "HSE06": 0.0}, "mean_barrier_eV": {"r²SCAN": 3.99, "r²SCAN+rVV10": 3.98, "PBEsol": 3.62, "HSE06": 3.95, "DD-PBE0": 4.0}, "methods_spread_percent_of_r²SCAN's": 10, "methods_agree_on_the_cells'_order": true, "rates": {"about": "log₁₀ of the rate a second of such a move, from each method's mean barrier, with an assumed prefactor of 10¹³ a second, no field, and the film and the charge unchanged. An error of 0.2 eV is 1.5 powers of ten at 400 °C.", "100 °C": {"r²SCAN": -40.9, "r²SCAN+rVV10": -40.8, "PBEsol": -35.9, "HSE06": -40.3, "DD-PBE0": -41.0, "r²SCAN's_slowest_and_fastest_cells": [-44.7, -37.1]}, "400 °C": {"r²SCAN": -16.9, "r²SCAN+rVV10": -16.8, "PBEsol": -14.1, "HSE06": -16.6, "DD-PBE0": -16.9, "r²SCAN's_slowest_and_fastest_cells": [-19.0, -14.8]}}, "by_cell": {"cell 1": {"search": "6 paths that a learned potential proposed, 129 pulls and 8 bands met 96 sites and 30 converged saddles, in 9,665 force calls, of which the last 4,803 gained little or nothing.", "barrier_eV": {"r²SCAN": 4.27, "r²SCAN+rVV10": 4.27, "PBEsol": 3.81, "HSE06": 4.22, "DD-PBE0": 4.27}, "r²SCAN": {"lowest_site": {"film's_bonds_changed": {"broken": {"Al–O": 2, "La–O": 10}, "made": {"La–O": 14}}, "neighbours_Å": "O 2.20, O 2.22, O 2.23, O 2.34, O 2.48", "guest's_Bader_charge_e": 1.87, "cell's_moment_μB": 0, "lowest_empty_level": {"over_the_film's_valence_edge_eV": 3.08, "share_on_the_guest": 0.33}, "film's_strain_energy_eV": 5.03, "atoms_within_3.6_Å_of_the_guest_xyz": "O -0.27 -1.78 -1.26; O 0.31 -0.84 2.03; O -2.23 -0.07 -0.01; O -0.58 1.98 1.09; O -0.60 1.06 -2.16; Al 1.97 -1.48 2.10; O 1.41 2.74 -1.25; O 2.34 -2.33 0.64; Al 0.87 1.86 -2.70; La -1.98 2.71 -0.62; La 1.63 2.48 1.75; La -2.23 -0.70 -2.62; Al -1.14 -3.26 -0.84"}, "highest_top": {"distance_from_the_lowest_site_Å": 5.1, "film's_bonds_changed_since_then": {"broken": {"La–O": 18}, "made": {"Al–O": 2, "La–O": 13}}, "neighbours_Å": "O 2.04, O 2.06, O 2.21, La 2.93, La 3.30", "guest's_Bader_charge_e": 1.83, "cell's_moment_μB": 0, "film's_strain_energy_eV": 9.76, "atoms_within_3.6_Å_of_the_guest_xyz": "O 1.73 -0.91 0.59; O 0.76 1.91 -0.07; O -0.87 -0.52 1.97; O 0.78 0.08 -2.69; O -2.33 1.73 -0.13; La -2.28 0.19 -1.83; O -2.31 -1.81 -0.49; La -0.62 -3.15 0.77; Al 0.40 -0.73 3.21; La 2.83 1.39 1.17; O 1.46 0.64 2.97; Al 3.09 -1.64 -0.24; O 0.35 -3.32 -1.35"}, "hops": [{"top_eV": 2.11, "neighbours_at_the_top_Å": "O 2.13, O 2.21, O 2.43, O 2.56, O 2.63", "next_site_eV": 0.83, "neighbours_there_Å": "O 2.11, O 2.11, O 2.17, O 2.70", "guest_moves_Å": 3.1, "film's_largest_move_Å": 1.5, "lesser_sites_passed": 1}, {"top_eV": 2.11, "neighbours_at_the_top_Å": "O 2.12, O 2.14, O 2.16, O 2.58, O 2.71", "next_site_eV": 1.16, "neighbours_there_Å": "O 2.14, O 2.16, O 2.27, O 2.46, O 2.65, O 2.71", "guest_moves_Å": 0.3, "film's_largest_move_Å": 2.9, "lesser_sites_passed": 1}, {"top_eV": 3.96, "neighbours_at_the_top_Å": "O 2.10, O 2.12, O 2.12, O 2.50, La 3.07, La 3.15", "next_site_eV": 0.66, "neighbours_there_Å": "O 2.14, O 2.37, O 2.40, O 2.41, O 2.46", "guest_moves_Å": 4.8, "film's_largest_move_Å": 1.4, "lesser_sites_passed": 3}, {"top_eV": 4.27, "neighbours_at_the_top_Å": "O 2.04, O 2.06, O 2.21, La 2.93, La 3.30", "next_site_eV": 0.94, "neighbours_there_Å": "O 2.08, O 2.09, O 2.11, O 2.58, La 3.07", "guest_moves_Å": 3.2, "film's_largest_move_Å": 2.6, "lesser_sites_passed": 2}, {"top_eV": 3.6, "neighbours_at_the_top_Å": "O 2.22, O 2.22, O 2.26, O 2.34, O 2.45", "next_site_eV": 0.43, "neighbours_there_Å": "O 2.27, O 2.27, O 2.32, O 2.36, O 2.37", "guest_moves_Å": 6.1, "film's_largest_move_Å": 2.6, "lesser_sites_passed": 10}, {"top_eV": 2.89, "neighbours_at_the_top_Å": "O 2.09, O 2.13, O 2.43, O 2.53, La 3.27", "next_site_eV": 2.83, "neighbours_there_Å": "O 2.08, O 2.13, O 2.20, La 3.26", "guest_moves_Å": 1.5, "film's_largest_move_Å": 1.5, "lesser_sites_passed": 1}], "film's_bonds_changed_at_the_end": {"broken": {"La–O": 18}, "made": {"Al–O": 2, "La–O": 12}}, "lasting_change_in_the_film_eV": -0.44}}, "cell 2": {"search": "10 paths that a learned potential proposed, 236 pulls and 12 bands met 187 sites and 47 converged saddles, in 16,077 force calls, of which the last 4,951 gained little or nothing.", "barrier_eV": {"r²SCAN": 3.71, "r²SCAN+rVV10": 3.7, "PBEsol": 3.42, "HSE06": 3.69, "DD-PBE0": 3.73}, "r²SCAN": {"lowest_site": {"film's_bonds_changed": {"broken": {"Al–O": 4, "La–O": 10}, "made": {"Al–O": 6, "La–O": 14}}, "neighbours_Å": "O 2.12, O 2.20, O 2.27, O 2.45, O 2.63", "guest's_Bader_charge_e": 1.86, "cell's_moment_μB": 0, "lowest_empty_level": {"over_the_film's_valence_edge_eV": 3.28, "share_on_the_guest": 0.29}, "film's_strain_energy_eV": 5.5, "atoms_within_3.6_Å_of_the_guest_xyz": "O -1.63 1.32 -0.28; O 0.87 0.59 1.93; O 1.87 1.01 -0.81; O -0.17 -0.39 -2.42; O -2.12 -0.93 1.26; O 0.60 -2.27 1.80; Al 1.68 -0.95 2.26; O 2.75 -1.21 0.89; Al 3.22 0.07 -0.21; Al -3.23 0.03 0.06; La -1.65 1.44 -2.79"}, "highest_top": {"distance_from_the_lowest_site_Å": 2.6, "film's_bonds_changed_since_then": {"broken": {"Al–O": 6, "La–O": 17}, "made": {"Al–O": 6, "La–O": 14}}, "neighbours_Å": "O 2.08, O 2.13, O 2.33, O 2.48, O 2.65, La 3.13", "guest's_Bader_charge_e": 1.77, "cell's_moment_μB": 0, "lowest_empty_level": {"over_the_film's_valence_edge_eV": 2.55, "share_on_the_guest": 0.38}, "film's_strain_energy_eV": 5.98, "atoms_within_3.6_Å_of_the_guest_xyz": "O 1.66 0.17 -1.24; O -0.61 1.97 -0.56; O 0.23 1.22 1.98; O -0.52 -1.56 -1.86; O 1.63 -2.09 -0.10; Al -0.89 2.40 1.10; O -1.44 -1.28 2.04; Al 1.34 -1.75 -1.85; Al -1.15 0.30 2.71; La -1.06 -2.94 0.22; La 0.15 1.21 -2.97; O -2.26 1.50 1.89; O -3.43 -0.27 -0.30; La 3.45 -0.31 0.53"}, "hops": [{"top_eV": 2.62, "neighbours_at_the_top_Å": "O 2.11, O 2.13, O 2.21, O 2.29, La 3.57", "next_site_eV": 0.2, "neighbours_there_Å": "O 2.10, O 2.19, O 2.19, O 2.39", "guest_moves_Å": 1.0, "film's_largest_move_Å": 2.8, "lesser_sites_passed": 4}, {"top_eV": 2.66, "neighbours_at_the_top_Å": "O 2.12, O 2.21, O 2.31, O 2.42, O 2.68", "next_site_eV": 2.01, "neighbours_there_Å": "O 2.11, O 2.13, O 2.20, O 2.67, Al 3.03, La 3.49", "guest_moves_Å": 2.0, "film's_largest_move_Å": 1.6, "lesser_sites_passed": 4}, {"top_eV": 3.71, "neighbours_at_the_top_Å": "O 2.08, O 2.13, O 2.33, O 2.48, O 2.65, La 3.13", "next_site_eV": 1.85, "neighbours_there_Å": "O 2.12, O 2.15, O 2.25, O 2.55, O 2.71, La 3.32", "guest_moves_Å": 2.9, "film's_largest_move_Å": 1.9, "lesser_sites_passed": 2}, {"top_eV": 2.46, "neighbours_at_the_top_Å": "O 2.08, O 2.27, O 2.41, O 2.64", "next_site_eV": 1.17, "neighbours_there_Å": "O 2.13, O 2.14, O 2.18", "guest_moves_Å": 1.3, "film's_largest_move_Å": 1.4, "lesser_sites_passed": 2}, {"top_eV": 2.89, "neighbours_at_the_top_Å": "O 2.02, O 2.16, O 2.24, La 3.70", "next_site_eV": 0.93, "neighbours_there_Å": "O 2.07, O 2.14, O 2.24", "guest_moves_Å": 4.8, "film's_largest_move_Å": 3.4, "lesser_sites_passed": 7}, {"top_eV": 1.73, "neighbours_at_the_top_Å": "O 2.09, O 2.19, O 2.35, O 2.67", "next_site_eV": 1.07, "neighbours_there_Å": "O 2.07, O 2.08, O 2.28, O 2.57, La 3.29", "guest_moves_Å": 0.6, "film's_largest_move_Å": 1.5, "lesser_sites_passed": 1}], "film's_bonds_changed_at_the_end": {"broken": {"Al–O": 7, "La–O": 13}, "made": {"Al–O": 5, "La–O": 15}}, "lasting_change_in_the_film_eV": -0.61}}}, "run_times": ["further relaxations at one charge, in r²SCAN at the searches' cutoff, in our DFT code, 2 runs (106 atoms): 71 to 87 s each on one H100.", "a stretch of the search for hops, in r²SCAN at the searches' cutoff, in our DFT code, 4 runs (106 atoms): 415 to 1,110 s each on one H100.", "searches for saddles and their ends with a learned potential, and not DFT, 4 runs (106 atoms): 471 to 623 s each on one shared H100.", "saddles from proposed paths, in r²SCAN at the searches' cutoff, in our DFT code, 2 runs (106 atoms): 225 to 371 s each on one H100.", "bands that could complete a lower chain, in r²SCAN at the searches' cutoff, in our DFT code (106 atoms): 54 s on one H100.", "single points in r²SCAN, with the search for lower states, in our DFT code, 8 runs (105 to 106 atoms): 63 to 664 s each on 8 vCPUs (AMD EPYC 9755).", "single points in r²SCAN, then r²SCAN+rVV10, then PBEsol, with the search for lower states, in our DFT code, 4 runs (106 atoms): 115 to 155 s each on 8 vCPUs (AMD EPYC 9755).", "single points in HSE06, then DD-PBE0, with the search for lower states, in our DFT code, 4 runs (106 atoms): 16 to 41 s each on one H100.", "relaxations of the film with the guest taken out, in r²SCAN at the searches' cutoff, in our DFT code, 2 runs (105 atoms): 701 to 761 s each on 4 vCPUs (AMD EPYC 9755)."]}